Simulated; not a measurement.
{"formula": "Li3Ce2ThSe6", "space_group": "C2/m", "property": "magnetic ground state among collinear orders", "method": {"name": "r²SCAN", "program": "dft", "known_error": "On compounds of Ce, Yb and the actinides in our tests, it told rightly whether a magnet has a net moment or is an antiferromagnet in 29 of 41, and gave moments to 30 of 43 that have no magnetic order. Its competing phases and elements may have used any of our builds. Put on one zero, their energies agreed within 0.13 meV per atom in nine of ten, but about one magnetic run in fifty ended in another state."}, "notes": ["The moments are spins alone, and a site's is that within a sphere whose radius is about 0.4 of its atom's shortest bond.", "The values with spin–orbit coupling rest on a further run, with no atom moved and the spins started along c. All the others leave it out. A small change in Ce's spin doesn't show that the coupling matters little.", "r²SCAN leaves the 4f electron of trivalent Ce at the Fermi level, which can make an insulator a metal. A partly filled 4f shell has several states in r²SCAN, and a calculation can end in one that is up to 0.1 eV per atom above the lowest.", "r²SCAN can give a metal moments that are too large, or that the real one lacks, and can choose the wrong order.", "The moment on Ce is the spin alone, without the orbital moment, which opposes the spin and is usually larger."], "caution": "Some of these results are doubtful; see the notes after them.", "values": {"magnetic_order": "antiferromagnetic", "kind_of_order_is_decided_in_this_method": false, "net_moment_μB_per_formula_unit": 0.0, "site_moments_μB": {"Ce": [1.09, -1.09]}, "with_spin_orbit": {"sizes_of_spin_moments_μB": {"Ce": 1.07}}, "without_it_on_the_same_k_points": {"sizes_of_spin_moments_μB": {"Ce": 1.08}}, "list_of_orders": [{"order": "the ground state's order (spins opposed in half of the Ce–Ce pairs at 4.20 Å, none at 4.22 Å and 1/4 at 6.98 Å)", "energy_meV_per_magnetic_atom": -152}, {"order": "spins opposed in half of the Ce–Ce pairs at 4.20 Å, all at 4.22 Å and 1/4 at 6.98 Å", "energy_meV_per_magnetic_atom": -152}, {"order": "spins opposed in none of the Ce–Ce pairs at 4.20 Å, none at 4.22 Å and all at 6.98 Å", "energy_meV_per_magnetic_atom": -46}, {"order": "spins opposed in none of the Ce–Ce pairs at 4.20 Å, all at 4.22 Å and none at 6.98 Å", "energy_meV_per_magnetic_atom": -39}, {"order": "spins opposed in all of the Ce–Ce pairs at 4.20 Å, none at 4.22 Å and half at 6.98 Å", "energy_meV_per_magnetic_atom": -39}, {"order": "parallel spins", "energy_meV_per_magnetic_atom": 0}]}, "structure": {"cell": {"a": 7.291, "b": 12.635, "c": 6.982, "beta": 110.36}, "sites": [["Li", "2a", 0, 0, 0], ["Li", "4g", 0, 0.3368, 0], ["Ce", "4h", 0, 0.1672, 0.5], ["Th", "2d", 0, 0.5, 0.5], ["Se", "4i", 0.2599, 0, 0.7602], ["Se", "8j", 0.2492, 0.163, 0.237]], "relaxed_in": "r²SCAN", "starting_structure": "a calculated one from the Alexandria database"}, "ground_state": {"method": "r²SCAN", "program": "dft", "energy_above_hull_meV_per_atom": 38}, "notes_on_the_results": {"notes": ["By their coarse meshes of k-points, the list's energies can be several meV off.", "The magnetic order is undecided, since the states that were compared may fill their orbitals differently. The values are for the one that ends lowest. Spins are opposed in half of the Ce–Ce pairs at 4.20 Å and in none at 4.22 Å. The spins form (110) layers 2.0 to 4.0 Å apart, two up and two down.", "This is the lowest state found from 13 collinear starts. The list's distances and energies, per Ce, are from rougher runs with fewer k-points, on the structure relaxed from parallel spins. With the full k-points, and relaxed only where that promised a gain, this state lies 38 meV per Ce below parallel spins. Relaxing this order promised next to no gain, so its structure is the one to which the parallel start relaxed. The list leaves out further states, from −39 up.", "Started afresh as the opposed orders were, parallel spins lie at −45 meV per Ce too, with another filling of the orbitals. So the differences from parallel spins in the list aren't couplings of the spins, and the order is in doubt.", "The ground state's Fermi level lies about 0.4 eV above a gap of about 0.4 eV, with 2 electrons between them for every 24 atoms."]}}